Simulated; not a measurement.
{"formula": "HoAu3", "space_group": "Pmmn", "property": "relaxed structure and ground state", "method": {"name": "MS2", "program": "VASP 6.6.1", "in_general": "The crystal is relaxed with density functional theory in VASP, a plane-wave PAW code, using MS2, a meta-GGA functional, with spin. DFT starts from a learned potential's guess (PET-MAD or PET-OMat) where that lies near the starting structure, and from the starting structure too where the guess goes far. A few collinear magnetic orders are tried wherever a moment survives, and the relaxation keeps the starting symmetry unless such an order lowers it. All this is at 0 K, for perfectly ordered crystals, without zero-point energy, spin–orbit coupling, a Hubbard U or long-range dispersion forces. VASP gives the energies, forces and stresses, and our own optimiser moves the atoms and the cell, with the stress corrected for the finite cutoff. In our tests, runs on one structure settled in states up to 0.17 eV per atom apart, and volumes were up to 8% too small.", "caveats": ["Holding 4f in the core can leave false steps in formation energy against La and Lu, which keep it in the valence. We haven't measured them in MS2. A frozen 4f shell overstates the lanthanides' contraction. In our r²SCAN tests against measured cells, insulators' volumes were typically 2% too large with Pr or Nd and 1 to 2% too small with Dy to Tm, against 0.5% too large with Y, La or Lu.", "Our PAW files hold the 4f electrons of Ho in the core, as those of a trivalent ion, so its 4f moments and levels are left out unless a method treats that shell by name."]}, "notes": ["Ho is calculated as trivalent, with its 4f electrons held in the core, so their moment and levels are left out.", "Holding 4f in the core can leave false steps in formation energy against La and Lu, which keep it in the valence. We haven't measured them in MS2. A frozen 4f shell overstates the lanthanides' contraction. In our r²SCAN tests against measured cells, insulators' volumes were typically 2% too large with Pr or Nd and 1 to 2% too small with Dy to Tm, against 0.5% too large with Y, La or Lu."], "structure": {"origin_choice": 2, "cell": {"a": 4.952, "b": 5.986, "c": 5.079}, "sites": [["Ho", "2a", 0.25, 0.25, 0.1549], ["Au", "2b", 0.25, 0.75, 0.1667], ["Au", "4e", 0.25, -0.0058, 0.6604]], "relaxed_in": "MS2", "starting_structure": "a measured one from the Crystallography Open Database", "before_relaxation": {"space_group": "Pmmn", "origin_choice": 2, "cell": {"a": 4.966, "b": 6.06, "c": 5.086}, "sites": [["Ho", "2a", 0.25, 0.25, 0.155], ["Au", "2b", 0.25, 0.75, 0.155], ["Au", "4e", 0.25, 0, 0.655]]}}, "values": {"volume_Å3_per_atom": 18.82, "density_g_per_cm3": 16.67, "formation_energy_eV_per_atom": -0.713, "band_gap_eV": 0.0, "magnetic_order_without_4f_moments": "none"}, "measured": ["Measured at an unlisted temperature: a = 4.966 Å, b = 6.060 Å and c = 5.086 Å (McMasters et al., Journal of the Less Common Metals, 1971; COD 1510499). The relaxed volume is 1.6% smaller. In the measured cell, the relaxed fractional coordinates put every atom within 0.06 Å of its measured place."], "notes_on_the_results": {"notes": ["Relaxed HoAu₃: space group Pmmn, 8 atoms in the primitive cell, 18.82 Å³ per atom, 16.67 g/cm³", "Neighbours: Ho has 12 Au at 2.94 to 3.02 Å [anticuboctahedron]. Au1 has 8 Au (2 at 2.90, 2 at 2.96 and 4 at 3.04 Å) and 4 Ho (2 at 2.97 and 2 at 2.99 Å) [anticuboctahedron]. Au2 has 8 Au at 2.90 to 3.06 Å and 4 Ho (1 at 2.94, 1 at 2.99 and 2 at 3.02 Å) [anticuboctahedron].", "Formation energy: −0.713 eV per atom, from hcp Ho (space group P6_3/mmc) and fcc Au (space group Fm-3m).", "Magnetism: no moments. No lower state came from starting with parallel spins. Ho's 4f moment is left out, since its 4f electrons are held in the core.", "Band gap (MS2): none, so it is a metal. The density of states at the Fermi level, averaged over about 0.1 eV, is 0.32 per eV per atom."]}, "run_times": {"this_calculation": ["VASP, MS2 single point, 3 runs (8 atoms, light settings): from 99 s (160 k-points) to 3.7 min (160 k-points, spin-polarised) on 4 vCPUs, summing to 8.2 min.", "VASP, MS2 single point (8 atoms, 300 k-points): 1.9 min on 16 vCPUs (AMD EPYC).", "The learned potential PET-OMat, finite-difference Hessian to precondition DFT's relaxation, 2 runs (8 atoms): 10 s each on 4 vCPUs (AMD EPYC).", "VASP, MS2 relaxation, 2 runs (8 atoms, 4 steps): 4.0 min (120 k-points) and 5.7 min (300 k-points) on 16 vCPUs.", "VASP, MS2 single point with band energies (8 atoms, 300 k-points, bands at 170 k-points): 9.2 min on 16 vCPUs (AMD EPYC).", "Together these used 6.1 vCPU-hours."]}}